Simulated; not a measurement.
{"formula": "RbBeRhSe3", "space_group": "Cmcm", "property": "relaxed structure and formation energy", "method": {"name": "r²SCAN", "program": "dft", "known_error": "On compounds other than oxides and halides in our tests, it missed measured formation enthalpies by 0.06 eV per atom and volumes by 1.6% on average. Its competing phases and elements may have used any of our builds. Put on one zero, their energies agreed within 0.13 meV per atom in nine of ten, but about one magnetic run in fifty ended in another state."}, "notes": ["A learned potential took the relaxation's first steps, and DFT finished it. No distortion of lower symmetry was looked for, except any that an order of spins or orbitals brings, so the crystal may be unstable against one.", "The hull is built from a list of measured and predicted phases of these elements, in the same method. Most of those were relaxed by a learned potential and then loosely by DFT, which in a few left the potential's cell as it was.", "In our tests the cohesive energies of 22 transition metals missed by 0.4 eV per atom on average, and a compound carries its elements' errors in proportion.", "A label such as Se1 counts that element's sites, in the structure's order.", "The formation energy is relative to bcc Rb, hcp Be, fcc Rh and trigonal Se.", "Our list of phases has no other structure of this formula, so none was compared."], "caution": "Some of these results are doubtful; see the notes after them.", "structure": {"cell": {"a": 3.803, "b": 15.066, "c": 9.747}, "sites": [["Rb", "4c", 0, 0.2531, 0.25], ["Be", "4c", 0, 0.5326, 0.25], ["Rh", "4a", 0, 0, 0], ["Se", "4c", 0, 0.9449, 0.25], ["Se", "8f", 0, 0.3945, 0.5537]], "relaxed_in": "r²SCAN", "before_relaxation": {"source": "a calculated one from the Open Quantum Materials Database", "space_group": "Cmcm", "cell": {"a": 3.838, "b": 15.247, "c": 9.773}, "sites": [["Rb", "4c", 0, 0.2531, 0.25], ["Be", "4c", 0, 0.5309, 0.25], ["Rh", "4a", 0, 0, 0], ["Se", "4c", 0, 0.9444, 0.25], ["Se", "8f", 0, 0.3959, 0.5538]]}}, "values": {"formation_energy_eV_per_atom": -0.846, "energy_above_hull_meV_per_atom": 49, "cohesive_energy_eV_per_atom": 3.77, "band_gap_eV": 0.68, "gap_is_direct": false, "least_direct_gap_eV": 0.7, "density_g_per_cm3": 5.17, "volume_Å3_per_atom": 23.27, "magnetic_order": "none", "dimensions_of_bonding": 3, "is_polar": false, "nearest_neighbours_Å": {"Be–Se": 2.21, "Rh–Se": 2.53, "Rb–Se": 3.46}, "neighbours": {"Rb": "8 Se (2 at 3.46, 4 at 3.50 and 2 at 3.65 Å)", "Be": "4 Se (2 at 2.21 and 2 at 2.32 Å) [BeSe₄ tetrahedron, angles 107 to 120°]", "Rh": "6 Se (4 at 2.53 and 2 at 2.57 Å) [RhSe₆ octahedron, angles 83 to 97°]", "Se1": "2 Be at 2.32 Å (110° apart), 2 Rh at 2.57 Å and 2 Rb at 3.46 Å", "Se2": "1 Be at 2.21 Å, 2 Rh at 2.53 Å and 3 Rb (2 at 3.50 and 1 at 3.65 Å)"}, "shortest_distances_of_other_pairs_Å": {"Be–Rh": 3.13, "Rb–Rb": 3.8, "Be–Be": 3.8, "Rh–Rh": 3.8, "Rb–Be": 3.83}, "lowest_mixture_of_other_formulas": [{"formula": "RbRh5Se8", "space_group": "C2/m", "share_of_atoms": 0.467, "formation_energy_eV_per_atom": -0.62, "structure_is_from": "Alexandria"}, {"formula": "Rb2Be3Se4", "space_group": "Ibam", "share_of_atoms": 0.45, "formation_energy_eV_per_atom": -1.12, "structure_is_from": "OQMD"}, {"formula": "Rb2BeSe2", "space_group": "P2_1/c", "share_of_atoms": 0.083, "formation_energy_eV_per_atom": -1.222, "structure_is_by_analogy": true}], "energy_above_that_mixture_meV_per_atom": 49}, "notes_on_the_results": {"notes": ["With a gap as narrow as this crystal's, r²SCAN can put the wrong valley lowest, as it does in Ge.", "Through its 4 Se, Be shares edges with 4 Rh, and corners with 2 Be (Be–Se–Be 110°). Through its 6 Se, Rh shares edges with 4 Be and 2 Rh, and corners with 2 Rh (Rh–Se–Rh 142°). That count leaves out Rb.", "No moments survive from a start with parallel spins.", "The band gap is indirect, from a point near k = (0.16, 0.07, 0) to the zone-boundary point k = (0, 1, 0). The least direct gap lies at the zone-boundary point k = (0, 1, 0). Here k is in the reciprocal axes of the conventional cell.", "At its size, the gap in r²SCAN is typically 20 to 40% too narrow, by our tests, and can be under half the real one."]}, "run_times": {"relaxation_and_ground_state": ["The learned potential PET-MAD, first guess at the structure, which DFT may not use (12 atoms): 12 s on 4 vCPUs (AMD EPYC).", "r²SCAN single point, 3 runs (12 atoms): from 22 s (144 k-points) to 30 s (192 k-points) on 4 vCPUs (Intel Xeon), summing to 77 s.", "r²SCAN relaxation (12 atoms, 81 k-points, 5 steps): 5 s on 16 vCPUs (AMD EPYC).", "r²SCAN single point with band energies (12 atoms, 80 k-points, bands at 119 k-points): 9 s on 16 vCPUs (AMD EPYC).", "r²SCAN single point with band energies (12 atoms, 80 k-points, bands at 43 k-points): 38 s on 4 vCPUs (Intel Xeon).", "Together these used 12 vCPU-minutes."]}}